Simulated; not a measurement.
{"formula": "CsPbI2Cl", "space_group": "P4/mmm", "property": "electric field gradients and quadrupole couplings", "method": {"name": "r²SCAN+rVV10", "program": "dft", "known_error": "In our tests on 74 crystals, 83 quadrupole couplings of various elements lay typically 10% from the measured ones, and within 25% four times in five, though small ones can be far off."}, "notes": ["The gradients are for atoms at rest. Vzz is the tensor's principal value of largest size. A coupling is the size of eQVzz/h, for the isotope's tabulated quadrupole moment Q (Stone, IAEA, INDC(NDS)-0833, 2021).", "Spin–orbit coupling is left out, which can move the gradients at and beside Pb and I. In our tests it moved some heavy elements' by next to nothing, and Bi's in Bi₂Se₃ by over half.", "We haven't compared a gradient at Pb with measurement, so the known error doesn't cover it.", "The remaining notes are on the crystal's structure and ground state.", "Without spin–orbit coupling, the gap in r²SCAN+rVV10 of a compound of Pb, Bi or Po can be far wider than the real one, as it is in PbTe and Bi₂Te₃.", "With spin–orbit coupling a gap in r²SCAN+rVV10 is usually too narrow, so it needn't be nearer the real one than the gap without."], "values": {"sites": {"Cs": {"Vzz_1e21_V_per_m2": -0.22, "asymmetry": 0.0, "isotope": "133Cs", "quadrupole_coupling_size_MHz": 0.018, "highest_NQR_line_MHz": 0.004}, "Pb": {"Vzz_1e21_V_per_m2": 2.35, "asymmetry": 0.0}, "I": {"Vzz_1e21_V_per_m2": 29.2, "asymmetry": 0.12, "isotope": "127I", "quadrupole_coupling_size_MHz": 485, "highest_NQR_line_MHz": 145}, "Cl": {"Vzz_1e21_V_per_m2": 9.58, "asymmetry": 0.0, "Vzz_axis": "along c (towards a neighbouring Pb)", "isotope": "35Cl", "quadrupole_coupling_size_MHz": 18.9, "highest_NQR_line_MHz": 9.47}}}, "structure": {"cell": {"a": 6.31, "c": 5.592}, "sites": [["Cs", "1a", 0, 0, 0], ["Pb", "1d", 0.5, 0.5, 0.5], ["I", "2e", 0, 0.5, 0.5], ["Cl", "1c", 0.5, 0.5, 0]], "relaxed_in": "r²SCAN+rVV10", "starting_structure": "a calculated one from the Alexandria database"}, "ground_state": {"method": "r²SCAN+rVV10", "program": "dft", "energy_above_hull_meV_per_atom": 56, "magnetic_order": "none"}, "notes_on_the_results": {"notes": ["By Löwdin's projections, Cl's p orbital along the axis of Vzz holds 1.69 electrons, and the two across it 1.92 each on average. These counts move charge from anions to cations, so they compare only between sites with like neighbours, and to about 0.03 electron. In our tests such counts followed large changes of a gradient, but not always those of about 10%."]}, "run_times": {"this_property": ["r²SCAN+rVV10 single point with electric field gradients (5 atoms, 180 k-points): 19 s on 4 vCPUs (Intel Xeon).", "r²SCAN+rVV10 single point (5 atoms, 180 k-points): 25 s on 4 vCPUs (Intel Xeon).", "Together these used 2.9 vCPU-minutes."]}}